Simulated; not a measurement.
{"formula": "Ge2SiF8", "space_group": "C2/m", "property": "electric field gradients and quadrupole couplings", "method": {"name": "r²SCAN+rVV10", "program": "dft", "known_error": "In our tests on 74 crystals, 83 quadrupole couplings of various elements lay typically 10% from the measured ones, and within 25% four times in five, though small ones can be far off."}, "notes": ["The gradients are for atoms at rest. Vzz is the tensor's principal value of largest size. A coupling is the size of eQVzz/h, for the isotope's tabulated quadrupole moment Q (Stone, IAEA, INDC(NDS)-0833, 2021). A site's number counts its element's sites in the structure's order.", "The remaining notes are on the crystal's structure and ground state.", "The gap of a halide in r²SCAN+rVV10 is typically 25 to 35% too narrow, by our tests."], "structure": {"cell": {"a": 9.039, "b": 6.758, "c": 6.202, "beta": 122.6}, "sites": [["Ge", "4i", 0.308, 0, 0.7526], ["Si", "2a", 0, 0, 0], ["F", "4i", 0.0684, 0, 0.7957], ["F", "4i", 0.4239, 0, 0.1121], ["F", "8j", 0.1511, 0.1767, 0.1808]], "relaxed_in": "r²SCAN+rVV10", "starting_structure": "a calculated one from the Alexandria database"}, "values": {"sites": {"Ge": {"Vzz_1e21_V_per_m2": -17.9, "asymmetry": 0.12, "Vzz_axis": "towards a neighbouring F", "isotope": "73Ge", "quadrupole_coupling_size_MHz": 84.7, "highest_NQR_line_MHz": 14.1}, "Si": {"Vzz_1e21_V_per_m2": -1.01, "asymmetry": 0.13}, "F1": {"Vzz_1e21_V_per_m2": 13.4, "asymmetry": 0.08}, "F2": {"Vzz_1e21_V_per_m2": 9.79, "asymmetry": 0.65}, "F3": {"Vzz_1e21_V_per_m2": 13.9, "asymmetry": 0.17}}}, "ground_state": {"method": "r²SCAN+rVV10", "program": "dft", "energy_above_hull_meV_per_atom": 38, "magnetic_order": "none"}, "notes_on_the_results": {"notes": ["By Löwdin's projections, Ge's p orbital along the axis of Vzz holds 0.50 electrons, and the two across it 0.30 each on average. These counts move charge from anions to cations, so they compare only between sites with like neighbours, and to about 0.03 electron. In our tests such counts followed large changes of a gradient, but not always those of about 10%."]}, "run_times": {"this_property": ["r²SCAN+rVV10 single point with electric field gradients (11 atoms, 240 k-points): 7 s on 16 vCPUs (AMD EPYC).", "r²SCAN+rVV10 single point (11 atoms, 240 k-points): 7 s on 16 vCPUs (AMD EPYC).", "Together these used 3.7 vCPU-minutes."]}}